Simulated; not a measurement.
{"formula": "SrLaIn2", "space_group": "P2_1/m", "property": "optical response and colour of a metal", "method": {"name": "r²SCAN", "program": "dft", "known_error": "In our tests on 21 metals, its reflectance near 633 nm missed the measured one by 4 percentage points in the median, but by 19 to 28 in copper, TiN and AuAl₂, and in an earlier test by 38 in VN."}, "notes": ["The spectrum is that of independent particles, without local fields or spin–orbit coupling. The free electrons' damping isn't calculated, but taken as 0.1 eV. The transitions between bands are smeared by 0.1 eV, and their lifetimes, which would smooth peaks and dips, are left out.", "A reflectance is a flat surface's at normal incidence, and the colour is that of its mirror reflection in daylight. They and ε are means over polarisations. The film is free-standing and has that mean ε, and the sunlight is AM1.5G. The sphere is far smaller than the wavelength, and a value for a range is a mean over photon energy.", "r²SCAN misplaces the f levels of La, so the transitions from or to them are unreliable.", "The lowest plasmon is taken as the first energy at which ε₁ rises through zero with an ε₂ under 2, or under 5 if that zero is sharp. The strongest peak of energy loss can lie far higher. Over 8 eV ε₁ often grazes zero, so the plasmon can be many eV wide, and another zero could have counted. Its energy hasn't been tested against measurement."], "caution": "The crystal's structure or ground state is in some doubt; see the notes after the results.", "values": {"unscreened_plasma_energy_of_free_electrons_eV": 1.99, "least_unscreened_plasma_energy_over_polarisations_eV": 1.12, "polarisation_of_plasmon_and_onset": "in the direction in which the crystal conducts best", "lowest_plasmon_eV": 10.94, "interband_onset_eV": null, "reflectance_percent": {"450 nm": 43, "550 nm": 50, "633 nm": 51, "650 nm": 50}, "permittivity_at_633_nm": {"ε1": 0.45, "ε2": 18}, "interband_ε2": {"0.5 eV": 35, "0.75 eV": 29, "1 eV": 22, "1.25 eV": 21, "1.5 eV": 20, "2 eV": 17, "3 eV": 7.2, "5 eV": 7.1}, "colour_CIELAB": {"L*": 76, "a*": -2, "b*": 7, "C*": 7}, "sunlight_absorbed_by_an_opaque_piece_percent": 50, "daylight_through_a_10_nm_film_percent": 31, "width_of_hyperbolic_range_eV": 0.0, "absorption_of_a_small_sphere_in_water_um2_per_um3": {"400 to 700 nm": 23, "700 to 1350 nm": 6.5}, "mean_interband_ε2_from_800_to_2500_nm": 25}, "structure": {"cell": {"a": 6.626, "b": 4.746, "c": 9.447, "beta": 110.75}, "sites": [["Sr", "2e", 0.2216, 0.25, 0.4326], ["La", "2e", 0.2187, 0.25, 0.9268], ["In", "2e", 0.6548, 0.25, 0.8046], ["In", "2e", 0.6404, 0.25, 0.2664]], "relaxed_in": "r²SCAN", "starting_structure": "a guess, made by putting other elements into another crystal's structure, and relaxing or resizing it with learned potentials"}, "ground_state": {"method": "r²SCAN", "program": "dft", "energy_above_hull_meV_per_atom": 7, "magnetic_order": "none"}, "notes_on_the_results": {"notes": ["The free electrons' plasma energy is 1.99 eV (2.6 at 4° from c, 2.0 along b and 1.1 nearly perpendicular to the bc plane). The plasmon is given for light polarised in the direction in which the crystal conducts best. That polarisation's ε₁ first rises through zero at 1.21 eV, but with an ε₂ of 13 that is too damped to count as a plasmon. The lowest zero that is sharp, or has little loss, is the plasmon at 10.94 eV.", "Up to 8 eV, the mean ε₂ of the transitions between bands has a local peak of 36 at 0.6 eV. For light polarised in the direction in which the crystal conducts best, the ε₂ of the transitions between bands is already over 1 at 0.3 eV, the lowest energy that is looked at, so no onset is given. A clear window, in which it stays under 1 just above the plasmon, is looked for only where the plasmon lies under 5 eV.", "At 633 nm, by axis, ε is −0.34 + 20i at 4° from a, 0.69 + 17i nearly perpendicular to the ab plane and 1.0 + 16i along b. Depending on the polarisation, the reflectance runs from 48 to 55%, a contrast of 7 points.", "The absorption of a small sphere of it in water has no strong, clear peak between 0.5 and 5 eV, but rises to 75 μm² per μm³ by 5 eV. The sphere's plasmon needs ε₁ near −3.5 and a small ε₂.", "From 2.55 eV to 3.72 eV, ε₁ is negative for one polarisation and positive for another, and that is the widest of several such stretches. But to count as hyperbolic it has to be larger in size than ε₂ in both, and no such range is 0.05 eV wide. Within that stretch it comes nearest at 2.76 eV, where ε is −3.1 + 7.9i along b and 1.6 + 7.2i along c.", "The remaining notes are on the crystal's structure and ground state.", "Learned potentials relaxed some other structures of this formula and put them higher, and DFT didn't calculate them, so one may still be lower."]}, "run_times": {"this_property": ["r²SCAN single point with independent-particle optics (8 atoms, 240 k-points, 120-point k-mesh for the optics, 156 bands, k·p interpolation between the k-points): 2.1 min on 4 vCPUs (Intel Xeon)."]}}